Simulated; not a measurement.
{"formula": "C8H10O2", "space_group": "P2_1/c", "property": "electric field gradients and quadrupole couplings", "method": {"name": "r²SCAN+rVV10", "program": "dft", "known_error": "In our tests on 74 crystals, 83 quadrupole couplings of various elements lay typically 10% from the measured ones, and within 25% four times in five, though small ones can be far off."}, "notes": ["The gradients are for atoms at rest. Vzz is the tensor's principal value of largest size. A coupling is the size of eQVzz/h, for the isotope's tabulated quadrupole moment Q (Stone, IAEA, INDC(NDS)-0833, 2021). A site's number counts its element's sites in the structure's order.", "Our tests had no ²H. Where water or a CH₃, NH₃ or NH₄ group turns, a measured coupling is an average, and can be far smaller.", "The remaining notes are on the crystal's structure and ground state.", "In a crystal of molecules, the gap in r²SCAN+rVV10 was typically 35 to 45% narrower than by G₀W₀ in our tests."], "caution": "Some of these results are doubtful; see the notes after them.", "values": {"sites": {"C1": {"Vzz_1e21_V_per_m2": 4.19, "asymmetry": 0.81}, "C2": {"Vzz_1e21_V_per_m2": 1.01, "asymmetry": 0.5}, "C3": {"Vzz_1e21_V_per_m2": 2.23, "asymmetry": 0.87}, "C4": {"Vzz_1e21_V_per_m2": 2.36, "asymmetry": 0.55}, "C5": {"Vzz_1e21_V_per_m2": 0.37, "asymmetry": 0.4}, "C6": {"Vzz_1e21_V_per_m2": 0.32, "asymmetry": 0.4}, "C7": {"Vzz_1e21_V_per_m2": 2.52, "asymmetry": 0.63}, "C8": {"Vzz_1e21_V_per_m2": 2.59, "asymmetry": 0.61}, "H1": {"Vzz_1e21_V_per_m2": 2.27, "asymmetry": 0.17, "isotope": "2H", "quadrupole_coupling_size_MHz": 0.157, "highest_NQR_line_MHz": 0.124}, "H2": {"Vzz_1e21_V_per_m2": 2.74, "asymmetry": 0.05, "isotope": "2H", "quadrupole_coupling_size_MHz": 0.189, "highest_NQR_line_MHz": 0.144}, "H3": {"Vzz_1e21_V_per_m2": 2.65, "asymmetry": 0.03, "isotope": "2H", "quadrupole_coupling_size_MHz": 0.183, "highest_NQR_line_MHz": 0.139}, "H4": {"Vzz_1e21_V_per_m2": 2.8, "asymmetry": 0.07, "isotope": "2H", "quadrupole_coupling_size_MHz": 0.193, "highest_NQR_line_MHz": 0.148}, "H5": {"Vzz_1e21_V_per_m2": 2.65, "asymmetry": 0.04, "isotope": "2H", "quadrupole_coupling_size_MHz": 0.183, "highest_NQR_line_MHz": 0.139}, "H6": {"Vzz_1e21_V_per_m2": 2.62, "asymmetry": 0.04, "isotope": "2H", "quadrupole_coupling_size_MHz": 0.181, "highest_NQR_line_MHz": 0.138}, "H7": {"Vzz_1e21_V_per_m2": 2.64, "asymmetry": 0.02, "isotope": "2H", "quadrupole_coupling_size_MHz": 0.183, "highest_NQR_line_MHz": 0.138}, "H8": {"Vzz_1e21_V_per_m2": 2.66, "asymmetry": 0.03, "isotope": "2H", "quadrupole_coupling_size_MHz": 0.184, "highest_NQR_line_MHz": 0.139}, "H9": {"Vzz_1e21_V_per_m2": 2.87, "asymmetry": 0.07, "isotope": "2H", "quadrupole_coupling_size_MHz": 0.198, "highest_NQR_line_MHz": 0.152}, "H10": {"Vzz_1e21_V_per_m2": 2.87, "asymmetry": 0.06, "isotope": "2H", "quadrupole_coupling_size_MHz": 0.198, "highest_NQR_line_MHz": 0.151}, "O1": {"Vzz_1e21_V_per_m2": 12.5, "asymmetry": 0.19, "Vzz_axis": "at 45° to the line to its nearest atom, an H", "isotope": "17O", "quadrupole_coupling_size_MHz": 7.73, "highest_NQR_line_MHz": 2.3}, "O2": {"Vzz_1e21_V_per_m2": -13.1, "asymmetry": 0.33, "Vzz_axis": "at 87° to its shortest bond (to C)", "isotope": "17O", "quadrupole_coupling_size_MHz": 8.12, "highest_NQR_line_MHz": 2.39}}}, "structure": {"cell": {"a": 14.832, "b": 4.24, "c": 10.421, "beta": 95.21}, "sites": [["C", "4e", 0.0813, 0.1389, 0.3805], ["C", "4e", 0.141, 0.2559, 0.2819], ["C", "4e", 0.2348, 0.1224, 0.2918], ["C", "4e", 0.2628, 0.565, 0.7003], ["C", "4e", 0.2961, 0.2246, 0.4067], ["C", "4e", 0.357, 0.6913, 0.7012], ["C", "4e", 0.3913, 0.1112, 0.4044], ["C", "4e", 0.4185, 0.5762, 0.8129], ["H", "4e", 0.0362, 0.6923, 0.0589], ["H", "4e", 0.105, 0.2081, 0.1877], ["H", "4e", 0.1433, -0.0132, 0.7919], ["H", "4e", 0.2155, 0.6302, 0.6186], ["H", "4e", 0.2682, 0.1453, 0.4954], ["H", "4e", 0.2949, 0.0163, 0.9133], ["H", "4e", 0.3556, 0.5493, 0.2004], ["H", "4e", 0.3854, 0.6312, 0.6103], ["H", "4e", 0.44, 0.1899, 0.482], ["H", "4e", 0.4887, 0.6502, 0.816], ["O", "4e", 0.0022, 0.2189, 0.8741], ["O", "4e", 0.1033, 0.5694, 0.9596]], "relaxed_in": "r²SCAN+rVV10", "starting_structure": "a measured one from the Crystallography Open Database"}, "ground_state": {"method": "r²SCAN+rVV10", "program": "dft", "energy_above_hull_meV_per_atom": 163, "magnetic_order": "none"}, "notes_on_the_results": {"notes": ["By Löwdin's projections, O1's p orbital along the axis of Vzz holds 1.36 electrons, and the two across it 1.73 each on average; O2's p orbital along the axis of Vzz holds 1.80 electrons, and the two across it 1.49 each on average. These counts move charge from anions to cations, so they compare only between sites with like neighbours, and to about 0.03 electron. In our tests such counts followed large changes of a gradient, but not always those of about 10%.", "Where the asymmetry is near 1, Vzz's sign and axis say little.", "The remaining notes are on the crystal's structure and ground state.", "Its volume ends 7% smaller than in the measured structure from which it began. The calculation leaves out thermal and zero-point expansion."]}, "run_times": {"this_property": ["r²SCAN+rVV10 single point with electric field gradients (80 atoms, 60 k-points): 32 s on 16 vCPUs (Intel Xeon).", "r²SCAN+rVV10 single point (80 atoms, 60 k-points): 45 s on 16 vCPUs (Intel Xeon).", "Together these used 21 vCPU-minutes."]}}